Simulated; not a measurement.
{"formula": "SrPb2Br6", "space_group": "R-3m", "property": "spin–orbit splittings at the band edges", "method": {"name": "r²SCAN with spin–orbit coupling", "program": "dft", "known_error": "In our tests on 11 semiconductors with no atom heavier than tellurium, r²SCAN's split-off energies were typically 5% under the measured ones (in Carrier and Wei, arXiv:cond-mat/0403409), while its gaps are usually too narrow, and its spin splittings have had only one test against measurement (Sakano et al., arXiv:1205.3005)."}, "notes": ["The bands, and so the gap, were made self-consistent with spin–orbit coupling, with no atom moved.", "The crystal has an inversion, which with time reversal keeps every level twofold, so no band's spins are split.", "Coordinates of k are in the reciprocal axes of the conventional cell.", "The remaining notes are on the crystal's structure and ground state.", "Without spin–orbit coupling, the gap in r²SCAN+rVV10 of a halide of Tl or Pb is typically about 10% too narrow.", "With spin–orbit coupling a gap in r²SCAN+rVV10 is usually too narrow, so it needn't be nearer the real one than the gap without."], "structure": {"cell": {"a": 4.469, "c": 55.456}, "sites": [["Sr", "3a", 0, 0, 0], ["Pb", "6c", 0, 0, 0.4444], ["Br", "6c", 0, 0, 0.0818], ["Br", "6c", 0, 0, 0.1929], ["Br", "6c", 0, 0, 0.3045]], "relaxed_in": "r²SCAN+rVV10", "starting_structure": "a calculated one, made by putting other elements into a structure from the Materials Project or the Crystallography Open Database and relaxing it with the learned potential PET-OMat"}, "values": {"r²SCAN_gap_without_the_coupling_eV": 2.89, "r²SCAN_gap_with_the_coupling_eV": 2.35, "valence_top_at": "near k = (0.33, 0.33, 0)", "conduction_bottom_at": "Γ", "valence_spin_splitting_meV": 0, "valence_spin_splitting_coefficient_α_eV_Å": 0, "conduction_spin_splitting_meV": 0, "conduction_spin_splitting_coefficient_α_eV_Å": 0}, "ground_state": {"method": "r²SCAN+rVV10", "program": "dft", "energy_above_hull_meV_per_atom": 49, "magnetic_order": "none"}, "notes_on_the_results": {"notes": ["Without the coupling, neither edge is a threefold level that lies clear of the other bands, so no split-off energy is given.", "The remaining notes are on the crystal's structure and ground state.", "Another structure of this formula, one from Alexandria in space group C2/m, lies 20 meV per atom below the crystal."]}, "run_times": {"this_property": ["r²SCAN single point, 2 runs (9 atoms): 4 s (25 k-points) and 8 s (169 k-points) on 4 vCPUs (Intel Xeon).", "r²SCAN single point with band energies, 2 runs (9 atoms, 25 k-points): 8 s (bands at 18 k-points) and 10 s (bands at 36 k-points) on 4 vCPUs (Intel Xeon).", "r²SCAN+SOC single point with band energies (9 atoms, 25 k-points, with a search for the band edges over many further k-points): 9 s on 16 vCPUs (AMD EPYC).", "Together these used 4.4 vCPU-minutes."]}}